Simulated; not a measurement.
{"formula": "CuAu6Zn5", "space_group": "Cmmm", "property": "optical response and colour of a metal", "method": {"name": "r²SCAN", "program": "dft", "known_error": "In our tests on 21 metals, its reflectance near 633 nm missed the measured one by 4 percentage points in the median, but by 19 to 28 in copper, TiN and AuAl₂, and in an earlier test by 38 in VN."}, "notes": ["The spectrum is that of independent particles, without local fields or spin–orbit coupling. The free electrons' damping isn't calculated, but taken as 0.1 eV. The transitions between bands are smeared by 0.1 eV, and their lifetimes, which would smooth peaks and dips, are left out.", "A reflectance is a flat surface's at normal incidence, and the colour is that of its mirror reflection in daylight. They and ε are means over polarisations. The film is free-standing and has that mean ε, and the sunlight is AM1.5G. The sphere is far smaller than the wavelength, and a value for a range is a mean over photon energy. The dip is the lowest clear local minimum from 390 to 750 nm, and its place is only rough.", "r²SCAN puts the filled d bands of Au too high, so any transitions from them begin too low, in a true metal by some tenths of an eV.", "The lowest plasmon is taken as the first energy at which ε₁ rises through zero with an ε₂ under 2, or under 5 if that zero is sharp."], "structure": {"cell": {"a": 4.428, "b": 13.31, "c": 6.274}, "sites": [["Cu", "2a", 0, 0, 0], ["Au", "4l", 0, 0.5, 0.2517], ["Au", "8n", 0, 0.1661, 0.2473], ["Zn", "2d", 0, 0, 0.5], ["Zn", "4i", 0, 0.3365, 0], ["Zn", "4j", 0, 0.3316, 0.5]], "relaxed_in": "r²SCAN", "starting_structure": "a calculated one from the Alexandria database"}, "values": {"unscreened_plasma_energy_of_free_electrons_eV": 9.0, "least_unscreened_plasma_energy_over_polarisations_eV": 8.84, "polarisation_of_plasmon_and_onset": "none, as they are those of the mean ε", "lowest_plasmon_eV": null, "interband_onset_eV": null, "reflectance_percent": {"450 nm": 58, "550 nm": 62, "633 nm": 85, "650 nm": 87}, "permittivity_at_633_nm": {"ε1": -14, "ε2": 5.0}, "dip_in_reflectance": {"wavelength_nm": 500, "reflectance_percent": 57}, "interband_ε2": {"0.5 eV": 33, "0.75 eV": 27, "1 eV": 10, "1.25 eV": 5.1, "1.5 eV": 3.5, "2 eV": 4.2, "3 eV": 11, "5 eV": 4.4}, "plasmonic_quality_−ε1/ε2_at_633_nm": 2.8, "colour_CIELAB": {"L*": 85, "a*": 12, "b*": 7, "C*": 14}, "sunlight_absorbed_by_an_opaque_piece_percent": 17, "daylight_through_a_10_nm_film_percent": 42, "width_of_hyperbolic_range_eV": 0.0, "absorption_of_a_small_sphere_in_water_um2_per_um3": {"400 to 700 nm": 20, "700 to 1350 nm": 0.86}, "mean_interband_ε2_from_800_to_2500_nm": 14}, "ground_state": {"method": "r²SCAN", "program": "dft", "energy_above_hull_meV_per_atom": 5, "magnetic_order": "none"}, "notes_on_the_results": {"notes": ["The free electrons' plasma energy is 9.00 eV (9.1 along a, 8.8 along b and 9.1 along c). The mean ε₁ first rises through zero at 6.56 eV, but with an ε₂ of 3.4 that is too damped to count as a plasmon. With such a loss a zero counts only if its width is under a fifth of its energy, and this one's width is more than that energy. The mean ε has no plasmon up to 23 eV.", "Up to 8 eV, the mean ε₂ of the transitions between bands has a local peak of 11 at 2.8 eV. It is already over 1 at 0.3 eV, the lowest energy that is looked at, so no onset is given.", "The absorption of a small sphere of it in water has no strong, clear peak between 0.5 and 5 eV, but rises to 99 μm² per μm³ by 5 eV. The sphere's plasmon needs ε₁ near −3.5 and a small ε₂.", "From 6.52 eV to 6.59 eV, ε₁ is negative for one polarisation and positive for another. But to count as hyperbolic it has to be larger in size than ε₂ in both, and no such range is 0.05 eV wide. Within that stretch it comes nearest at 6.56 eV, where ε is 0.00 + 3.5i along a, 0.02 + 3.4i along b and −0.03 + 3.4i along c."]}, "run_times": {"this_property": ["r²SCAN single point with independent-particle optics (12 atoms, 320 k-points, 80-point k-mesh for the optics, 157 bands, k·p interpolation between the k-points): 2.3 min on 4 vCPUs (AMD EPYC)."]}}